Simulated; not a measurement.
{"formula": "Ba5In3Ga2Sn", "space_group": "P-6m2", "property": "plasma frequency and Fermi velocity", "method": {"name": "r²SCAN", "program": "The DFT code and BoltzTraP2 26.3.1", "known_error": "In our tests on 28 metals, its plasma frequencies missed the measured ones by 13% in the median and were mostly too high, most of all in the magnets Fe and FeSn, at 1.7 and 2.6 times the measured."}, "notes": ["BoltzTraP2 interpolated the bands from 64 irreducible k-points. The sums over the Fermi surface are at 300 K, without spin–orbit coupling. The plasma frequency is Drude's, unscreened. All electrons are taken to have one mean free path λ, which isn't calculated. Correlations that make electrons heavier are left out."], "structure": {"cell": {"a": 6.219, "c": 11.279}, "sites": [["Ba", "1a", 0, 0, 0], ["Ba", "2h", "1/3", "2/3", 0.3221], ["Ba", "2i", "2/3", "1/3", 0.2008], ["In", "3k", 0.8285, 0.1715, 0.5], ["Ga", "2g", 0, 0, 0.3075], ["Sn", "1c", "1/3", "2/3", 0]], "relaxed_in": "r²SCAN", "starting_structure": "a calculated one from the Open Quantum Materials Database"}, "values": {"plasma_frequency_eV": 1.91, "rms_fermi_velocity_1e5_m_per_s": 4.1, "resistivity_times_mean_free_path_1e-16_ohm_m2": 59.3, "lowest_plasma_frequency_eV": 1.28, "highest_plasma_frequency_eV": 2.16, "resistivity_times_mean_free_path_along_best_axis_1e-16_ohm_m2": 49.1, "resistivity_times_mean_free_path_along_worst_axis_1e-16_ohm_m2": 102}, "ground_state": {"method": "r²SCAN", "program": "dft", "energy_above_hull_meV_per_atom": 35, "magnetic_order": "none"}, "notes_on_the_results": {"notes": ["The plasma frequency is 2.16 eV in the ab plane and 1.28 along c, with a root mean square of 1.91. On their own k-mesh, these sums have 0.29 states per eV and atom at the Fermi level.", "The resistivity times λ is 49.1 × 10⁻¹⁶ Ω m² in the ab plane and 102 along c, with a harmonic mean of 59.3."]}, "run_times": {"this_property": ["r²SCAN single point with band energies (11 atoms, 196 k-points, bands at 30 k-points): 35 s on 4 vCPUs (AMD EPYC).", "r²SCAN single point with band energies, 2 runs (11 atoms, 196 k-points): 18 s (bands at 64 k-points) and 36 s (bands at 320 k-points) on 16 vCPUs (AMD EPYC).", "BoltzTraP2, band interpolation and Boltzmann transport, 2 runs (11 atoms, 5 bands): 2 s (30 irreducible k-points) and 3 s (64 irreducible k-points) on 4 vCPUs (AMD EPYC).", "Together these used 17 vCPU-minutes."]}}